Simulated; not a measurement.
{"title": "SiH₄(g) + H* → SiH₃* + H₂(g), at a surface Si atom on H-covered 4H-SiC(0001)", "sort": "exchange with a surface group", "process": "epitaxy on 4H-SiC from the vapour, or its doping, pretreatment or contamination", "equation": "SiH₄(g) + H* → SiH₃* + H₂(g)", "surface": "H-covered 4H-SiC(0001): the face that ends in Si. Each dangling bond bears H. The site is a surface Si atom. In the equation, * marks a group on the surface.", "molecules": ["silane"], "series": [{"series": "exchange with a surface group, as the crystal changes (reaction: SiH₄(g) + H* → SiH₃* + H₂(g); face: (0001); cover of the other sites: H)", "what_changes": "the crystal", "here": "4H-SiC, at a surface Si atom"}, {"series": "exchange with a surface group, as the reaction changes (crystal: 4H-SiC; face: (0001); cover of the other sites: H; at a surface Si atom)", "what_changes": "the reaction", "here": "SiH₄(g) + H* → SiH₃* + H₂(g)"}, {"series": "exchange with a surface group, as the face changes (reaction: SiH₄(g) + H* → SiH₃* + H₂(g); crystal: 4H-SiC; cover of the other sites: H)", "what_changes": "the face", "here": "(0001), at a surface Si atom"}], "method": {"slab": "The slab has 8 atomic layers, and was built at the bulk's r²SCAN+rVV10 lattice constants. Its lowest two layers are held, as is the underside's ending of H. The top's reconstruction and cover were chosen, and weren't tested against others. For this record DFT relaxed all but the 36 held atoms of the slab's 120 (Si₄₈C₄₈H₂₄), in a periodic cell of 10.65 by 10.65 Å at 120° (0.98 nm²) that is 27.5 Å high.", "dft": "Plane-wave PAW DFT in our DFT code, with a cutoff of 510 eV (around which the plane waves fade out), a 2×2 mesh of k-points shifted from Γ by 0.5 and 0.5 of a step, Gaussian smearing of 0.02 eV and a dipole correction. Each gas is one molecule in a box, at the same cutoff. Structures were converged on r²SCAN+rVV10's own forces, to 0.03 eV/Å unless a doubt says otherwise, by our optimiser, in which a learned potential only chooses the next point. Each energy is then a single point with a search for lower electronic states, magnetic ones included. The values in HSE06-D3(BJ), rev-vdW-DF2, RPBE and ωB97M-V are such single points on r²SCAN+rVV10's structures, and not those methods' own minima or saddles. RPBE has no dispersion term, so can put a state that dispersion binds, as it does a large adsorbed molecule, far too high.", "search": "Paths were searched with the potential PET-MAD (PET-MAD-S 1.6, learned from r²SCAN without spin), with D3(BJ) added. From 2 choices of reacting atoms it relaxed 112 poses with the bonds half made, tried to climb from 21 of them to saddles, and drove the bonds from 10 other starts, and found 14 paths, repeats included. The choices were of these sorts: the two bonds swap partners; the molecule's Si atom gives one of its own H atoms to the leaving group, and takes the surface's. 3 of the lowest paths were then tried in DFT. The record gives one that runs downhill from the gas if there is one, and otherwise the lowest, preferring those without side reactions. Each saddle has a negative curvature in DFT, and was followed down on both sides. A lower path, or another reaction altogether, may exist. Any barrier between the gas and the path's start wasn't searched for in DFT.", "clusters": "A value “on a cluster” is the slab's in ωB97M-V, plus the named method's less ωB97M-V's on C3H14Si2, which is cut from each structure around the reacting atoms, with H on its 9 cut bonds. A gas is its own cluster. Those runs are our DFT code's, all-electron and scalar-relativistic, with the functionals in x2c-TZVPPall with added diffuse functions, and with no counterpoise correction. CCSD(T) is on restricted Hartree–Fock orbitals, with a frozen core and frozen natural orbitals, in x2c-TZVPPall, and MP2 adds the step to x2c-QZVPPall with diffuse functions, without extrapolating. Whatever the cluster leaves out, such as most of a molecule's binding by dispersion, stays the hybrid's. As a test of the cut, the change from r²SCAN+rVV10 to ωB97M-V in the barrier differs by 0.01 eV between cluster and slab, or 0% of that value.", "zero_point_terms": "They are harmonic, from the vibrations of 10 atoms at and around the reacting bonds, with all the others held. Each is for r²SCAN+rVV10's own states, and needn't suit a method whose value is between others.", "warnings": "The optimiser's points go through the program's interface for dynamics, which can warn of a trajectory's energy whenever the search jumps to an unrelated structure. A real change of electronic state at a given structure shows against its single point, and is then listed as a doubt."}, "known_errors": ["This sort of step hasn't been checked against measurements. Where 17 of our saddles' energies from the gas were set against experiments, mostly for small molecules on silicon and metals, r²SCAN+rVV10 was off by 0.38 eV on average (70% of their mean size), and too low in 16. On the same structures the error was 0.30 eV (55%) in rev-vdW-DF2, 0.28 eV (51%) in RPBE.", "In 94 random steps of this kind, a second search with two to four times the tries found a path more than 0.1 eV lower, or one with no barrier, in 6, where barriers averaged 1.0 eV. Six slower ones hadn't ended, and neither search can find a mechanism that wasn't among its routes.", "On our structures, mostly of non-metals, VASP's single points repeated 133 of r²SCAN+rVV10's barriers to 0.008 eV on average (1% of their mean size), and 159 reaction energies to 0.012 eV (1%). A finer k-mesh moved such values by under 0.01 eV on average (under 1%), and by 0.17 eV at most.", "Energies are electronic ones, extrapolated to no smearing, with no zero-point, thermal or entropy terms and no spin–orbit coupling. They hold for this slab and coverage, and the slab's size wasn't varied for this case."], "doubts": ["Some of these results are doubtful; see the notes after them."], "reacting_bonds": {"site_and_mechanism": "the molecule's Si atom gives one of its own H atoms to the leaving group, and takes the surface's", "bonds_to_form": ["Si121–Si5", "Si121–H119", "H123–H122"], "bonds_to_break": ["Si121–H122", "Si121–H123", "Si5–H119"]}, "outcome": "One saddle was found on the path.", "values": [{"quantity": "barrier", "definition": "The energy of the saddle less that of the path's start.", "eV": {"r²SCAN+rVV10": 2.37, "CCSD(T) on a cluster": 2.57, "HSE06-D3(BJ)": 2.41, "rev-vdW-DF2": 2.25, "RPBE": 2.26, "ωB97M-V": 2.51}, "agreement": "The slab's 4 methods with dispersion span 0.26 eV, or 11% of r²SCAN+rVV10's value.", "zero_point_term_to_add_eV": {"r²SCAN+rVV10": -0.12}}, {"quantity": "saddle's energy from the gas", "definition": "The energy of the saddle less that of the reactants apart. It's negative where the saddle lies below the gas's level.", "eV": {"r²SCAN+rVV10": 2.24, "CCSD(T) on a cluster": 2.4, "HSE06-D3(BJ)": 2.2, "rev-vdW-DF2": 2.11, "RPBE": 2.32, "ωB97M-V": 2.34}, "agreement": "The slab's 4 methods with dispersion agree on the sign, and span 0.23 eV, or 10% of r²SCAN+rVV10's value. RPBE, without dispersion, has the same sign as r²SCAN+rVV10.", "zero_point_term_to_add_eV": {"r²SCAN+rVV10": -0.1}}, {"quantity": "reverse barrier", "definition": "The energy of the saddle less that of the path's end.", "eV": {"r²SCAN+rVV10": 0.44, "CCSD(T) on a cluster": 0.51, "HSE06-D3(BJ)": 0.6, "rev-vdW-DF2": 0.47, "RPBE": 0.12, "ωB97M-V": 0.54}, "agreement": "The slab's 4 methods with dispersion span 0.16 eV, or 36% of r²SCAN+rVV10's value.", "zero_point_term_to_add_eV": {"r²SCAN+rVV10": 0.03}}, {"quantity": "largest rise", "definition": "Each method's own largest rise from one state to a later one, between the reactants and the products, among the states that it calculated. In r²SCAN+rVV10 it's from the path's start to the saddle.", "eV": {"r²SCAN+rVV10": 2.37, "CCSD(T) on a cluster": 2.57, "HSE06-D3(BJ)": 2.41, "rev-vdW-DF2": 2.25, "RPBE": 2.32, "ωB97M-V": 2.51}, "agreement": "The slab's 4 methods with dispersion span 0.26 eV, or 11% of r²SCAN+rVV10's value.", "zero_point_term_to_add_eV": {"r²SCAN+rVV10": -0.12}}, {"quantity": "adsorption energy", "definition": "The energy of the path's start less that of the reactants apart. It's negative where the gas binds, before it reacts. Only places near the reacting sites were searched.", "eV": {"r²SCAN+rVV10": -0.13, "CCSD(T) on a cluster": -0.17, "HSE06-D3(BJ)": -0.21, "rev-vdW-DF2": -0.14, "RPBE": 0.06, "ωB97M-V": -0.17}, "agreement": "The slab's 4 methods with dispersion agree on the sign, and span 0.08 eV, or 62% of r²SCAN+rVV10's value. RPBE, without dispersion, has the opposite sign to r²SCAN+rVV10.", "zero_point_term_to_add_eV": {"r²SCAN+rVV10": 0.02}}, {"quantity": "reaction energy", "definition": "The energy of the products apart less that of the reactants apart. It's negative where the step releases energy. The surface after was relaxed from this path's end, and may not be in its lowest form.", "eV": {"r²SCAN+rVV10": 1.84, "CCSD(T) on a cluster": 1.94, "HSE06-D3(BJ)": 1.66, "rev-vdW-DF2": 1.69, "RPBE": 2.18, "ωB97M-V": 1.85}, "agreement": "The slab's 4 methods with dispersion agree on the sign, and span 0.19 eV, or 10% of r²SCAN+rVV10's value. RPBE, without dispersion, has the same sign as r²SCAN+rVV10.", "zero_point_term_to_add_eV": {"r²SCAN+rVV10": -0.16}}, {"quantity": "reaction energy to the lowest product found", "definition": "The same equation's energy, to the lowest product of a separate search over sites and conformers, which a learned potential proposed and DFT relaxed. No path to that product was calculated. This case's series take this value. In it Si5 is bonded to C18, C19, C15 and Si121; H119 is bonded to Si121; Si121 is bonded to H119, H124, H125 and Si5.", "eV": {"r²SCAN+rVV10": 0.17, "HSE06-D3(BJ)": 0.0, "rev-vdW-DF2": 0.11, "RPBE": 0.48, "ωB97M-V": 0.19}, "agreement": "The slab's 4 methods with dispersion span 0.19 eV, or 112% of r²SCAN+rVV10's value. RPBE, without dispersion, has the same sign as r²SCAN+rVV10."}, {"quantity": "reaction energy before anything leaves", "definition": "The energy of the path's end less that of the reactants apart.", "eV": {"r²SCAN+rVV10": 1.81, "CCSD(T) on a cluster": 1.89, "HSE06-D3(BJ)": 1.6, "rev-vdW-DF2": 1.64, "RPBE": 2.19, "ωB97M-V": 1.8}, "agreement": "The slab's 4 methods with dispersion agree on the sign, and span 0.21 eV, or 12% of r²SCAN+rVV10's value. RPBE, without dispersion, has the same sign as r²SCAN+rVV10.", "zero_point_term_to_add_eV": {"r²SCAN+rVV10": -0.13}}, {"quantity": "desorption energy of what leaves", "definition": "The energy of the products apart less that of the path's end. It includes the surface's relaxation afterwards, and no barrier to it was searched for.", "eV": {"r²SCAN+rVV10": 0.03, "CCSD(T) on a cluster": 0.05, "HSE06-D3(BJ)": 0.06, "rev-vdW-DF2": 0.04, "RPBE": -0.01, "ωB97M-V": 0.05}, "agreement": "The slab's 4 methods with dispersion agree on the sign, and span 0.03 eV.", "zero_point_term_to_add_eV": {"r²SCAN+rVV10": -0.03}}], "rate_constants": {"about": "log₁₀ of rates in s⁻¹ over one saddle at one site, by harmonic transition-state theory. Each takes its method's energies, and r²SCAN+rVV10's quantum vibrations of the atoms that the zero-point terms cover, with those under 50 cm⁻¹ raised to that. The spread is that of the methods with dispersion. It isn't the whole error, since tunnelling, other paths, anharmonic motion and the other atoms' entropy are left out. None is given where a barrier is too low for the theory, or from a molecule that the method binds by under 3kT. They haven't been checked against measurements, and aren't rates of growth or etching.", "tables": [{"of": "From the gas over the saddle. It's for a free site and an ideal gas at 1 Torr, and holds while adsorbed molecules mostly desorb again. None is given where they would mostly fill the site.", "rates": [{"celsius": 1100, "log10_per_second": {"r²SCAN+rVV10": -1.7, "CCSD(T) on a cluster": -2.3, "HSE06-D3(BJ)": -1.6, "rev-vdW-DF2": -1.2, "RPBE": -2.0, "ωB97M-V": -2.1}, "spread_in_decades": 1.1}, {"celsius": 1350, "log10_per_second": {"r²SCAN+rVV10": -0.3, "CCSD(T) on a cluster": -0.8, "HSE06-D3(BJ)": -0.2, "rev-vdW-DF2": 0.1, "RPBE": -0.6, "ωB97M-V": -0.6}, "spread_in_decades": 0.9}, {"celsius": 1600, "log10_per_second": {"r²SCAN+rVV10": 0.7, "CCSD(T) on a cluster": 0.3, "HSE06-D3(BJ)": 0.8, "rev-vdW-DF2": 1.1, "RPBE": 0.5, "ωB97M-V": 0.4}, "spread_in_decades": 0.8}]}]}, "notes": ["Si5–H119 and Si121–H122 parted between intermediate 1 and the path's end, along a rough scan that rose by 0.02 eV at most and stayed below the highest saddle.", "Where two minima follow each other on the path, the saddle between them wasn't located. They can differ in conformation or in bonding."], "states": {"about": "All of these are r²SCAN+rVV10's, unless a key names another method. An atom's number is its place in the cell, and a bonded neighbour is any atom within about 1.3 times the sum of the covalent radii, which at a saddle can be a mere contact. Energies count from the surface before the step, with any arriving gas far away. An imaginary wavenumber is from DFT's curvature along a direction that the optimiser's model gave, so its size is a lower limit. Stiff vibrations are the harmonic ones above 1300 cm⁻¹, of the atoms around the reacting bonds alone. A slab's gap and edges are those of the whole thin slab at its k-points, surface states and underside included, so they aren't the material's own. Those points omit Γ, so they can overstate even the slab's gap, and serve only to compare states. Where a molecule has no bound empty level, its LUMO is a state of its box. The dipole is the whole cell's, and is positive where its positive end is on top.", "in_order": [{"state": "the surface before the step", "is": "a minimum", "lengths_Å": {"Si5–H119": 1.49}, "stiff_vibrations_per_cm": [2172], "bonded_neighbours_Å": {"Si5": "H119 1.49, C18 1.88, C19 1.88, C15 1.88", "H119": "Si5 1.49"}, "bader_charges_e": {"Si5": 2.86, "H119": -0.69}, "gap_eV": {"r²SCAN+rVV10": 3.15, "HSE06-D3(BJ)": 3.76}, "band_edges_from_the_vacuum_eV": {"r²SCAN+rVV10": {"highest_filled": -6.18, "lowest_empty": -3.02}, "HSE06-D3(BJ)": {"highest_filled": -6.55, "lowest_empty": -2.79}}, "dipole_e_Å": -0.99}, {"state": "the arriving gas", "is": "a molecule of SiH₄", "lengths_Å": {"H123–H122": 2.42, "Si121–H122": 1.48, "Si121–H123": 1.48}, "stiff_vibrations_per_cm": [2237, 2242, 2243, 2244], "bonded_neighbours_Å": {"Si121": "H124 1.48, H123 1.48, H122 1.48, H125 1.48", "H122": "Si121 1.48", "H123": "Si121 1.48"}, "bader_charges_e": {"Si121": 2.77, "H122": -0.69, "H123": -0.69}, "homo_lumo_gap_eV": {"r²SCAN+rVV10": 8.81, "HSE06-D3(BJ)": 9.0}}, {"state": "the path's start", "is": "a minimum", "energy_eV": -0.13, "lengths_Å": {"Si121–Si5": 4.76, "Si121–H119": 3.42, "H123–H122": 2.42, "Si121–H122": 1.48, "Si121–H123": 1.48, "Si5–H119": 1.49}, "stiff_vibrations_per_cm": [2173, 2228, 2235, 2235, 2239], "bonded_neighbours_Å": {"Si5": "H119 1.49, C18 1.88, C15 1.88, C19 1.88", "H119": "Si5 1.49", "Si121": "H123 1.48, H124 1.48, H125 1.48, H122 1.48", "H122": "Si121 1.48", "H123": "Si121 1.48"}, "bader_charges_e": {"Si5": 2.86, "H119": -0.69, "Si121": 2.76, "H122": -0.69, "H123": -0.69, "sum over the atoms from the gas": 0.0}, "gap_eV": {"r²SCAN+rVV10": 3.15, "HSE06-D3(BJ)": 3.75}, "dipole_e_Å": -0.98}, {"state": "the saddle", "is": "a saddle", "energy_eV": 2.24, "lengths_Å": {"Si121–Si5": 4.25, "Si121–H119": 2.79, "H123–H122": 1.14, "Si121–H122": 1.53, "Si121–H123": 1.64, "Si5–H119": 1.49}, "angles_deg": {"H122–Si121–Si5": 168, "H123–Si121–Si5": 150, "H119–Si5–Si121": 10, "H122–Si121–H119": 173, "H123–Si121–H119": 145, "Si5–H119–Si121": 165, "Si121–H122–H123": 75, "Si121–H123–H122": 63}, "imaginary_wavenumber_per_cm": 1029, "stiff_vibrations_per_cm": [1696, 2122, 2160, 2201, 2223], "bonded_neighbours_Å": {"Si5": "H119 1.49, C19 1.88, C18 1.88, C15 1.88", "H119": "Si5 1.49", "Si121": "H124 1.49, H125 1.49, H122 1.53, H123 1.64", "H122": "Si121 1.53", "H123": "Si121 1.64"}, "bader_charges_e": {"Si5": 2.86, "H119": -0.7, "Si121": 1.85, "H122": -0.34, "H123": -0.23}, "gap_eV": {"r²SCAN+rVV10": 3.13, "HSE06-D3(BJ)": 3.73}, "dipole_e_Å": -0.94}, {"state": "intermediate 1", "is": "a minimum", "energy_eV": 2.02, "lengths_Å": {"Si121–Si5": 3.58, "Si121–H119": 2.06, "H123–H122": 0.79, "Si121–H122": 1.87, "Si121–H123": 1.99, "Si5–H119": 1.52}}, {"state": "the path's end", "is": "a minimum", "energy_eV": 1.81, "lengths_Å": {"Si121–Si5": 2.52, "Si121–H119": 1.53, "H123–H122": 0.74, "Si121–H122": 3.52, "Si121–H123": 3.83, "Si5–H119": 2.05}, "stiff_vibrations_per_cm": [2065, 2072, 2081, 4405], "bonded_neighbours_Å": {"Si5": "C19 1.90, C18 1.90, C15 1.90, Si121 2.52", "H119": "Si121 1.53", "Si121": "H125 1.52, H124 1.52, H119 1.53, Si5 2.52", "H122": "H123 0.74", "H123": "H122 0.74"}, "bader_charges_e": {"Si5": 2.52, "H119": -0.67, "Si121": 1.59, "H122": 0.0, "H123": 0.0}, "gap_eV": {"r²SCAN+rVV10": 3.16, "HSE06-D3(BJ)": 3.76}, "dipole_e_Å": -0.97}, {"state": "the surface after the step", "is": "a minimum", "lengths_Å": {"Si121–Si5": 2.52, "Si121–H119": 1.52, "Si5–H119": 2.07}, "stiff_vibrations_per_cm": [2070, 2072, 2081], "bonded_neighbours_Å": {"Si5": "C18 1.90, C15 1.90, C19 1.90, Si121 2.52", "H119": "Si121 1.52", "Si121": "H125 1.52, H124 1.52, H119 1.52, Si5 2.52"}, "bader_charges_e": {"Si5": 2.51, "H119": -0.66, "Si121": 1.59}, "gap_eV": {"r²SCAN+rVV10": 3.16, "HSE06-D3(BJ)": 3.76}, "band_edges_from_the_vacuum_eV": {"r²SCAN+rVV10": {"highest_filled": -6.16, "lowest_empty": -3.0}, "HSE06-D3(BJ)": {"highest_filled": -6.54, "lowest_empty": -2.78}}, "dipole_e_Å": -0.98}, {"state": "the leaving gas", "is": "a molecule of H₂", "lengths_Å": {"H123–H122": 0.74}, "stiff_vibrations_per_cm": [4424], "bonded_neighbours_Å": {"H122": "H123 0.74", "H123": "H122 0.74"}, "bader_charges_e": {"H122": 0.0, "H123": 0.0}, "homo_lumo_gap_eV": {"r²SCAN+rVV10": 10.91, "HSE06-D3(BJ)": 11.48}}]}, "structures": {"about": "Positions in Å of the reacting groups and the atoms that hold them, with the vacuum along +z. The slab is periodic in its plane, so two bonded atoms may be printed a cell apart. The minima and saddles are r²SCAN+rVV10's.", "the path's start": "Si5 1.78 3.07 15.24; C15 0.89 1.54 14.62; C18 3.55 3.07 14.62; C19 0.89 4.61 14.63; H119 1.78 3.07 16.73; Si121 2.65 1.50 19.65; H122 3.35 0.30 19.12; H123 2.65 1.46 21.13; H124 3.34 2.72 19.18; H125 1.25 1.51 19.16", "the saddle": "Si5 1.78 3.08 15.23; C15 0.89 1.54 14.62; C18 3.55 3.07 14.62; C19 0.89 4.61 14.62; H119 1.78 3.08 16.73; Si121 1.96 2.40 19.43; H122 2.18 1.88 20.85; H123 1.47 2.77 20.95; H124 2.38 3.82 19.46; H125 0.49 2.32 19.20", "the path's end": "Si5 1.78 3.07 15.32; C15 0.89 1.54 14.66; C18 3.55 3.08 14.66; C19 0.89 4.61 14.66; H119 2.39 2.00 16.96; Si121 1.78 3.08 17.84; H122 0.28 5.81 19.47; H123 -0.12 6.21 18.99; H124 2.40 4.17 16.97; H125 0.51 3.08 17.00"}, "notes_on_the_results": {"doubts": ["This path leaves a fragment's three H atoms on its site's side, like an umbrella blown inside out. So the path's reaction energy, and any reverse barrier, are those of a form that lies well above the plain product."]}, "run_times": ["relaxations with the learned potential PET-MAD and D3(BJ) (120 atoms): 16 s on 8 vCPUs (Intel Xeon).", "search for the step's paths with the learned potential PET-MAD and D3(BJ) (125 atoms): 3,987 s on 16 vCPUs (AMD EPYC).", "r²SCAN+rVV10 relaxation in our DFT code, with the learned potential PET-MAD choosing the steps, 6 runs (120 to 125 atoms): 36 to 145 s each on 16 vCPUs (AMD EPYC, Intel Xeon).", "r²SCAN+rVV10 single point in our DFT code, with a search for lower electronic states, 10 runs (120 to 125 atoms): 75 to 201 s each on 16 vCPUs (AMD EPYC, Intel Xeon).", "r²SCAN+rVV10 relaxation of a molecule in our DFT code, with the learned potential PET-MAD choosing the steps, 2 runs (2 to 5 atoms): 15 to 19 s each on 8 vCPUs (AMD EPYC, AMD EPYC 9755).", "r²SCAN+rVV10 single point of a molecule in our DFT code, with a search for lower electronic states, 2 runs (2 to 5 atoms): 20 to 40 s each on 8 vCPUs (AMD EPYC, AMD EPYC 9755).", "r²SCAN+rVV10 search for saddles and their ends in our DFT code, with the learned potential PET-MAD choosing the steps (125 atoms): 844 s on 16 vCPUs (AMD EPYC).", "rev-vdW-DF2 single point of a molecule in our DFT code, with a search for lower electronic states, 2 runs (2 to 5 atoms): 10 to 15 s each on 8 vCPUs (AMD EPYC, AMD EPYC 9755).", "RPBE single point of a molecule in our DFT code, with a search for lower electronic states, 2 runs (2 to 5 atoms): 6 to 7 s each on 8 vCPUs (AMD EPYC, AMD EPYC 9755).", "HSE06-D3(BJ) single point of a molecule in our DFT code, with a search for lower electronic states, 2 runs (2 to 5 atoms): 14 to 15 s each on 8 vCPUs (AMD EPYC, AMD EPYC 9755).", "ωB97M-V single point of a molecule in our DFT code, with a search for lower electronic states, 2 runs (2 to 5 atoms): 37 to 71 s each on 8 vCPUs (AMD EPYC, AMD EPYC 9755).", "rev-vdW-DF2 single point in our DFT code, with a search for lower electronic states, 2 runs (120 to 123 atoms): 43 to 145 s each on 16 vCPUs (AMD EPYC, Intel Xeon).", "RPBE single point in our DFT code, with a search for lower electronic states, 2 runs (120 to 123 atoms): 46 to 53 s each on 16 vCPUs (AMD EPYC, Intel Xeon).", "HSE06-D3(BJ) single point in our DFT code, with a search for lower electronic states (120 atoms): 17 s on one H200.", "ωB97M-V single point in our DFT code, with a search for lower electronic states (120 atoms): 32 s on one H200.", "rev-vdW-DF2 single points on 4 structures in our DFT code, with a search for lower electronic states (125 atoms): 272 s on 16 vCPUs (AMD EPYC).", "RPBE single points on 4 structures in our DFT code, with a search for lower electronic states (125 atoms): 272 s on 16 vCPUs (AMD EPYC).", "HSE06-D3(BJ) single points on 4 structures in our DFT code, with a search for lower electronic states (125 atoms): 3,052 s on 16 vCPUs (Intel Xeon).", "ωB97M-V single points on 4 structures in our DFT code, with a search for lower electronic states (125 atoms): 4,306 s on 16 vCPUs (AMD EPYC).", "r²SCAN+rVV10 force constants by finite differences in our DFT code, 5 runs (120 to 125 atoms): 217 to 789 s each on 16 vCPUs (AMD EPYC, Intel Xeon).", "r²SCAN+rVV10 force constants by finite differences in our DFT code, 2 runs (2 to 5 atoms): 37 to 48 s each on 8 vCPUs (AMD EPYC, AMD EPYC 9755).", "search for the lowest product with the learned potential PET-MAD and D3(BJ) (125 atoms): 184 s on 16 vCPUs (AMD EPYC).", "HSE06-D3(BJ) single point in our DFT code, with a search for lower electronic states (123 atoms): 17 s on one H100.", "ωB97M-V single point in our DFT code, with a search for lower electronic states (123 atoms): 41 s on one H100.", "single points of a molecule or a capped cluster in HSE06-D3(BJ), ωB97M-V, r²SCAN+rVV10, in a triple-zeta basis, in our DFT code, 7 runs (2 to 19 atoms): 3 to 23 s each on 8 vCPUs (AMD EPYC, Intel Xeon).", "CCSD(T) of a molecule or a capped cluster in a triple-zeta basis, with MP2 in a quadruple-zeta one, in our DFT code, 7 runs (2 to 19 atoms): 4 to 197 s each on 8 vCPUs (AMD EPYC, Intel Xeon)."]}